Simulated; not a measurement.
{"formula": "Ca2Cu3ZnAl4", "space_group": "P-4m2", "property": "Bader charges", "method": {"name": "r²SCAN, with Bader's analysis of the density", "program": "our DFT code", "known_error": "In our tests on over 100 crystals, our DFT code's and VASP's mean charges of an element differed by 0.01 e in the median, and by about 0.3 e at most, in perchlorates, where our DFT code's match a calculation with all the electrons."}, "notes": ["Sites are numbered by element in the order of the structure's list, and are given only where an element's atoms differ by 0.05 e or more.", "A Bader charge is not an oxidation state: in a salt it's usually smaller, and in an alloy it also counts how the atoms share the space.", "Our own script averages the atoms' charges, and gives any maximum of the density on a bond between two like atoms of a non-metal or metalloid to those atoms.", "Electrons between the atoms, as in an electride, count as an atom's unless the density has a maximum there."], "structure": {"cell": {"a": 4.169, "c": 10.411}, "sites": [["Ca", "2g", 0, 0.5, 0.2503], ["Cu", "1a", 0, 0, 0], ["Cu", "2g", 0, 0.5, 0.6302], ["Zn", "1b", 0.5, 0.5, 0], ["Al", "1c", 0.5, 0.5, 0.5], ["Al", "1d", 0, 0, 0.5], ["Al", "2g", 0, 0.5, 0.866]], "relaxed_in": "r²SCAN", "starting_structure": "a calculated one from the Alexandria database"}, "values": {"mean_charges_e": {"Ca": 1.38, "Cu": -1.85, "Zn": -1.07, "Al": 0.96}, "charges_of_unlike_sites_e": {"Cu1": -1.21, "Cu2": -2.16, "Al1": 1.09, "Al2": 1.09, "Al3": 0.83}, "mean_basin_volumes_Å3": {"Ca": 14.0, "Cu": 25.6, "Zn": 22.4, "Al": 13.4}}, "ground_state": {"method": "r²SCAN", "program": "our DFT code", "energy_above_hull_meV_per_atom": 67, "magnetic_order": "none"}, "run_times": {"this_property": ["Our DFT code, r²SCAN single point with Bader charges (10 atoms, 486 k-points): 41 s on 4 vCPUs (Intel Xeon)."]}}